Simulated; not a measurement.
{"formula": "CsTl2Sn2Cl7", "space_group": "Imm2", "property": "orbital make-up of the electronic states", "method": {"name": "r²SCAN+rVV10, with Löwdin's projections of the states", "program": "our DFT code", "known_error": "In our tests on 61 crystals, our DFT code and VASP agreed within 0.05 eV on a centre and 1 point on a share nine times in ten, but another choice of orbitals often changes a share by 10 to 60% of itself, and typically moves a centre by 0.1 eV, or by 0.3 for an early metal's d and 0.7 for a metal's p."}, "notes": ["Our DFT code projects the states on free atoms' orbitals, made orthogonal by Löwdin's method, and our own script averages over energy, so counts and shares are approximate.", "A shell's centre is the mean energy of the middle 80% of its filled states, over all its element's atoms, and its marks are the means around their 10% and 90% points. Its count includes its share of the bonds, so a formally empty shell has one too.", "Energies are from the valence-band top, and states are counted down to −17 eV. A shell may have gaps between its marks, so its centre is a mean and needn't be a level. Weight in a distant band can pull a mark far out, and the centre too.", "The shares of the highest filled and the lowest empty state are means over any states that are degenerate with them. Those within 0.3 eV can differ, since a flatter band nearby can outweigh that state.", "The rest of the states lies in shells that aren't named, such as most elements' outer s, or in no orbital, as between the atoms. Most metals' empty p shells aren't projected on, so their neighbours' counts and shares take in part of that weight.", "The empty d shell of Cs isn't projected on, so the other atoms' shares take in part of that weight.", "These states are calculated without spin–orbit coupling, which would split Cs 5p, Sn 5p and Tl 6p.", "The remaining notes are on the crystal's structure and ground state.", "Without spin–orbit coupling, the gap in r²SCAN+rVV10 of a halide of Tl or Pb is typically about 10% too narrow.", "With spin–orbit coupling a gap in r²SCAN+rVV10 is usually too narrow, so it needn't be nearer the real one than the gap without."], "values": {"filled_shells": {"Cs 5p": {"electrons_per_atom": 6.0, "centre_eV": -7.76, "lower_mark_eV": -7.8, "upper_mark_eV": -7.7}, "Tl 6s": {"electrons_per_atom": 1.9, "centre_eV": -4.13, "lower_mark_eV": -5.7, "upper_mark_eV": -1.3}, "Tl 6p": {"electrons_per_atom": 0.8, "centre_eV": null, "lower_mark_eV": null, "upper_mark_eV": -2.0}, "Sn 5s": {"electrons_per_atom": 1.8, "centre_eV": -5.16, "lower_mark_eV": -9.0, "upper_mark_eV": -0.7}, "Sn 5p": {"electrons_per_atom": 1.5, "centre_eV": null, "lower_mark_eV": null, "upper_mark_eV": -1.5}, "Cl 3p": {"electrons_per_atom": 5.5, "centre_eV": -2.95, "lower_mark_eV": -4.9, "upper_mark_eV": -1.8}}, "shares_within_0.3_eV_of_the_valence_band_top_percent": {"Cl 3p": 48, "Sn 5s": 30, "Sn 5p": 11, "Tl 6s": 7, "Tl 6p": 3, "the rest": 2}, "shares_within_0.3_eV_of_the_conduction_band_bottom_percent": {"Sn 5p": 41, "Tl 6p": 33, "Cl 3p": 9, "Sn 5s": 3, "Tl 6s": 1, "the rest": 12}, "shares_of_the_highest_filled_state_percent": {"Cl 3p": 47, "Sn 5s": 28, "Sn 5p": 10, "Tl 6s": 9, "Tl 6p": 4, "the rest": 2}, "shares_of_the_lowest_empty_state_percent": {"Sn 5p": 50, "Tl 6p": 27, "Cl 3p": 6, "Sn 5s": 3, "Tl 6s": 1, "the rest": 14}}, "structure": {"cell": {"a": 5.564, "b": 23.523, "c": 6.188}, "sites": [["Cs", "2a", 0, 0, 0], ["Tl", "4d", 0, 0.2848, 0.4106], ["Sn", "4d", 0, 0.388, 0.009], ["Cl", "2b", 0, 0.5, 0.1032], ["Cl", "4d", 0, 0.1104, 0.5028], ["Cl", "4d", 0, 0.2677, 0.8877], ["Cl", "4d", 0, 0.4108, 0.6123]], "relaxed_in": "r²SCAN+rVV10", "starting_structure": "a calculated one from the Alexandria database"}, "ground_state": {"method": "r²SCAN+rVV10", "program": "our DFT code", "energy_above_hull_meV_per_atom": 62, "magnetic_order": "none"}, "notes_on_the_results": {"notes": ["Part of Tl 6p lies far down, among the s bands, which pull its lower mark down to −15.3 eV, and can pull its centre too, which comes out at −5.37 eV, so neither is given as a value.", "Part of Sn 5p lies far down, among the s bands, which pull its lower mark down to −15.3 eV, and can pull its centre too, which comes out at −5.36 eV, so neither is given as a value.", "The highest energy at which Cs 5p holds most of the states is −7.72 eV, with no empty range between that and the next filled states."]}, "run_times": {"this_property": ["Our DFT code, r²SCAN+rVV10 single point with density of states (12 atoms, 5×5×5 k-mesh, 10×10×10 k-mesh for the density of states): 46 s on 16 vCPUs (AMD EPYC)."]}}